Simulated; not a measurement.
{"formula": "CaAlSiO4F", "space_group": "C2/c", "property": "infrared spectrum", "method": {"name": "r²SCAN, from the harmonic vibrations at Γ and the Born charges", "program": "dft", "known_error": "In our tests of r²SCAN on 200 measured infrared and Raman lines of 41 crystals, half of the frequencies were within 1.6% and nine in ten within 7%, soft ones worst, but no intensity was compared with a measurement."}, "notes": ["By symmetry, the optical modes are 9Ag + 12Bg, seen in Raman spectra alone; and 11Au + 13Bu, seen in infrared spectra alone.", "The lines are at their harmonic, transverse frequencies. Stability away from Γ wasn't calculated. Only some are described one by one, mostly the strongest. Intensities are areas, averaged over directions and for a mole of the formula as it's written. A relative one has the largest as 100, and is null where symmetry forbids the line. Brackets give the direction of the field that is absorbed. Only the main shares of the kinetic energy are given. A line with no motion named may still stretch bonds.", "The remaining notes are on the crystal's structure and ground state.", "The gap in r²SCAN is typically 20 to 30% too narrow, by our tests."], "caution": "Some of these results are doubtful; see the notes after them.", "values": {"infrared_active_lines": 24, "strongest_line_cm-1": 444, "its_intensity_km_per_mol": 794, "total_intensity_km_per_mol": 5281, "highest_polar_longitudinal_frequency_cm-1": 1034, "lines": [{"frequency_cm-1": 91, "symmetry": "Bg", "relative_intensity": null, "raman_active": true, "kinetic_energy": "Ca 76%, O 18%"}, {"frequency_cm-1": 390, "symmetry": "Au (∥ b)", "relative_intensity": 47, "raman_active": false, "kinetic_energy": "Al 43%, O 42%"}, {"frequency_cm-1": 444, "symmetry": "Bu (⊥ b)", "relative_intensity": 100, "raman_active": false, "kinetic_energy": "Al 49%, O 44%"}, {"frequency_cm-1": 475, "symmetry": "Au (∥ b)", "relative_intensity": 52, "raman_active": false, "kinetic_energy": "Al 49%, O 39%"}, {"frequency_cm-1": 613, "symmetry": "Bu (⊥ b)", "relative_intensity": 36, "raman_active": false, "kinetic_energy": "F 70%, Al 26%"}, {"frequency_cm-1": 881, "symmetry": "Au (∥ b)", "relative_intensity": 44, "raman_active": false, "kinetic_energy": "O 79%, Si 19%", "motion": "stretches Si–O"}, {"frequency_cm-1": 892, "symmetry": "Bu (⊥ b)", "relative_intensity": 96, "raman_active": false, "kinetic_energy": "O 57%, Si 42%", "motion": "stretches Si–O"}, {"frequency_cm-1": 924, "symmetry": "Bu (⊥ b)", "relative_intensity": 77, "raman_active": false, "kinetic_energy": "O 67%, Si 32%", "motion": "stretches Si–O"}, {"frequency_cm-1": 943, "symmetry": "Au (∥ b)", "relative_intensity": 53, "raman_active": false, "kinetic_energy": "O 74%, Si 25%", "motion": "stretches Si–O"}, {"frequency_cm-1": 979, "symmetry": "Bg", "relative_intensity": null, "raman_active": true, "kinetic_energy": "O 62%, Si 35%", "motion": "stretches Si–O"}], "all_absorbing_lines_cm-1": [114, 210, 213, 254, 307, 313, 344, 370, 374, 390, 408, 412, 444, 475, 524, 533, 576, 587, 613, 614, 881, 892, 924, 943], "their_relative_intensities": [19, 7, 0, 11, 3, 8, 13, 6, 29, 47, 23, 8, 100, 52, 1, 14, 1, 13, 36, 5, 44, 96, 77, 53]}, "structure": {"cell": {"a": 6.445, "b": 8.502, "c": 6.922, "beta": 114.81}, "sites": [["Ca", "4e", 0, 0.3357, 0.25], ["Al", "4a", 0, 0, 0], ["Si", "4e", 0, 0.6855, 0.25], ["O", "8f", 0.0981, 0.2054, 0.6113], ["O", "8f", 0.1959, 0.4345, 0.9076], ["F", "4e", 0, 0.0677, 0.25]], "relaxed_in": "r²SCAN", "starting_structure": "a measured one from the Crystallography Open Database"}, "ground_state": {"method": "r²SCAN", "program": "dft", "energy_above_hull_meV_per_atom": 0, "magnetic_order": "none"}, "notes_on_the_results": {"notes": ["The second strongest line, at 892 cm⁻¹, is 96% as strong as the strongest, so a small error could make them change places.", "The Born charges, as means over directions and each element's atoms, are 2.39 for Ca, 3.12 for Al, 3.05 for Si, −1.83 for O and −1.24 for F."]}, "run_times": {"this_property": ["r²SCAN DFPT Γ-point phonons, permittivity and Born charges with their ground state (16 atoms, 63 k-points): 4.3 min on 16 vCPUs (Intel Xeon)."]}}